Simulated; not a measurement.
{"formula": "In2Se3", "space_group": "Imm2", "property": "refractive index and optical absorption", "method": {"name": "r²SCAN+rVV10 by independent particles, moved to HSE06's gap, without excitons, local fields, phonons or spin–orbit coupling", "program": "dft", "known_error": "In our tests on 54 crystals with direct gaps over 1.2 eV, it missed the refractive index measured below the gap by 3% on average, while Abbe numbers were about a quarter too high, and absorption near the edge was often only half the measured."}, "notes": ["The onsets share the error of HSE06's gap. In our tests on 150 semiconductors to which it gave 1 to 4 eV, HSE06 missed the measured gap by 0.3 eV on average, and was up to about 1 eV too narrow in ionic ones."], "caution": "Some of these results are doubtful; see the notes after them.", "structure": {"cell": {"a": 4.084, "b": 12.31, "c": 5.777}, "sites": [["In", "4d", 0, 0.1584, 0], ["Se", "2a", 0, 0, 0.2767], ["Se", "4d", 0, 0.3473, 0.2102]], "relaxed_in": "r²SCAN+rVV10", "starting_structure": "a guess, made by putting other elements into another crystal's structure, and relaxing or resizing it with learned potentials"}, "values": {"refractive_index_at_long_wavelengths": 2.64, "electronic_permittivity": 6.96, "refractive_index_at_589_nm": 2.93, "refractive_index_at_589_nm_by_polarisation": {"along a": 2.71, "along b": 3.0, "along c": 3.07}, "birefringence_at_long_wavelengths": 0.092, "birefringence_at_589_nm": 0.357, "abbe_number": null, "onset_of_direct_absorption_at_1_per_μm_eV": 1.4, "onset_above_band_gap_eV": 0.26, "onset_of_direct_absorption_at_10_per_μm_eV": 2.95, "direct_absorption_at_589_nm_per_μm": 3.7, "efficiency_of_an_ideal_solar_cell_0.5_μm_thick_by_direct_absorption_percent": 24.2}, "measured": ["Measured on In2Se3 (phase not stated): electronic permittivity 9.53."], "ground_state": {"method": "r²SCAN+rVV10", "program": "dft", "energy_above_hull_meV_per_atom": 14, "magnetic_order": "none"}, "notes_on_the_results": {"notes": ["Every transition is moved up by 0.49 eV, which makes the least direct gap 1.19 eV, as in HSE06. The band gap in HSE06 is 1.13 eV, and without phonons nothing is absorbed between the two.", "The transition across r²SCAN+rVV10's least direct gap, at Γ, is allowed: its Kane energy 2|p|²/m is 1.31 eV, as a mean over polarisations (3.9 along a, 0.00 along b and 0.00 along c).", "Some polarisation reaches 1 per μm at 1.21 eV, and at 1.99 eV all of them do, a spread of 0.77 eV. By axis, it is first reached at 1.21 eV along a, 1.99 eV along b and 1.92 eV along c.", "Up to 8 eV, the mean ε₂, smoothed, has peaks of 11 at 5.7 eV and 7.6 at 7.3 eV.", "Light of 589 nm lies above the direct gap, so the index there is the real part of a complex one, which we haven't tested and which can change fast with the wavelength. The mean index rises by 0.1023 from 656 to 486 nm, for an Abbe number of 18.9, which doesn't count, since the crystal absorbs at or near those wavelengths.", "Sunlight (AM1.5G) offers 43.2 mA/cm² above the band gap of 1.13 eV, of which a film 500 nm thick on a mirror, with no reflection at its front, absorbs 31.5 by direct transitions. With only the radiative loss of a perfect absorber with that gap, a film's efficiency would be 24.2%.", "The remaining notes are on the crystal's structure and ground state.", "The crystal lies 14 meV per atom above another structure of this formula, one built by analogy with a form of In₂S₃, in space group I4_1/amd.", "Another structure of this formula, a measured one (COD 2106380) in space group P6_1, lies 10 meV per atom below the crystal.", "At its size, the gap in r²SCAN+rVV10 is typically 20 to 40% too narrow, by our tests, and can be under half the real one."]}, "run_times": {"this_property": ["HSE06 single point with band energies (5 atoms, 135 k-points, bands at 2 k-points): 29 s on 16 vCPUs (AMD EPYC).", "r²SCAN+rVV10 single point with independent-particle optics, 2 runs (5 atoms, 240 k-points): 14 s (1 k-point for the optics, 9 empty bands) and 2.3 min (27 empty bands) on 4 vCPUs (AMD EPYC).", "Together these used 18 vCPU-minutes."]}}